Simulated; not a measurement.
{"formula": "PbNiPuO6", "space_group": "P-31c", "property": "magnetic ground state among collinear orders", "method": {"name": "r²SCAN+U (U = 2.4 eV on Ni)", "program": "dft", "known_error": "On oxides and halides with a U in our tests, it told rightly whether a magnet has a net moment or is an antiferromagnet in 158 of 184, missed measured ordered moments by 0.3 μB on average, and gave an order to 10 of 11 that really have none."}, "notes": ["The moments are spins alone, and a site's is that within a sphere whose radius is about 0.4 of its atom's shortest bond.", "The values with spin–orbit coupling rest on a further run, with no atom moved and the spins started along c. All the others leave it out. A small change in an actinide's spin doesn't show that the coupling matters little.", "A partly filled 5f shell has several states in r²SCAN, and a calculation can end in one that is up to 0.1 eV per atom above the lowest, with another gap and another ranking of the magnetic orders.", "The moments on plutonium are the spins alone, without the orbital moment, which opposes the spin and is usually as large or larger. The real moments on plutonium, and their order, may be quite different, or they may vanish.", "r²SCAN puts the filled 5f levels of plutonium too high and the empty ones too low, which can close a gap."], "caution": "Some of these results are doubtful; see the notes after them.", "values": {"magnetic_order": "antiferromagnetic", "kind_of_order_is_decided_in_this_method": false, "net_moment_μB_per_formula_unit": 0.0, "site_moments_μB": {"Ni": [1.61, -1.61], "Pu": [1.42, -1.42], "O": [0.05, -0.05]}, "with_spin_orbit": {"sizes_of_spin_moments_μB": {"Ni": 1.62, "Pu": 1.24}}, "without_it_on_the_same_k_points": {"sizes_of_spin_moments_μB": {"Ni": 1.61, "Pu": 1.42}}, "list_of_orders": [{"order": "the ground state's order (spins opposed in none of the Ni–Pu pairs at 3.04 Å, all at 4.95 Å and all of the Ni–Ni pairs at 5.81 Å)", "energy_meV_per_magnetic_atom": -7.4}, {"order": "Ni opposed to Pu (spins opposed in all of the Ni–Pu pairs at 3.04 Å, all at 4.95 Å and none of the Ni–Ni pairs at 5.81 Å)", "energy_meV_per_magnetic_atom": -4.6}, {"order": "spins opposed in half of the Ni–Pu pairs at 3.04 Å, half at 4.95 Å and all of the Ni–Ni pairs at 5.81 Å", "energy_meV_per_magnetic_atom": -4.2}, {"order": "parallel spins", "energy_meV_per_magnetic_atom": 0}]}, "structure": {"cell": {"a": 5.269, "c": 9.901}, "sites": [["Pb", "2b", 0, 0, 0], ["Ni", "2c", "1/3", "2/3", 0.25], ["Pu", "2d", "2/3", "1/3", 0.25], ["O", "12i", 0.0053, 0.358, 0.638]], "relaxed_in": "r²SCAN+U (U = 2.4 eV on Ni)", "starting_structure": "a calculated one from the Alexandria database"}, "ground_state": {"method": "r²SCAN+U", "program": "dft", "energy_above_hull_meV_per_atom": 91}, "notes_on_the_results": {"notes": ["By their coarse meshes of k-points, the list's energies can be several meV off.", "The magnetic order is undecided, since the lowest states are too close to rank with confidence. One of them has a net moment of 0.4 μB per formula unit, and the values are for another. Spins are parallel out to 3.04 Å, and opposed in all of the Ni–Pu pairs at 4.95 Å and in none of the Ni–Ni pairs at 5.27 Å. The spins form alternating (001) layers, 5.0 Å apart.", "This is the lowest state found from 15 collinear starts. The list's distances and energies, per Ni or Pu atom, are from rougher runs with fewer k-points, on the structure relaxed from parallel spins. With the two compared states relaxed and with the full k-points, this state lies 7.7 meV per Ni or Pu atom below parallel spins. The list leaves out further states, from −2.4 up.", "The electrons with a U may settle in several states, and this is the lowest that a search found in this cell.", "The crystal comes out as a metal with its U, which suits insulators: a U favours moments, and an order of charges or orbitals that would open a gap can be missed."]}}